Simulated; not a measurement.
{"subject": "A step of wet etching: the Sc–O bond of ScCl₂(H₂O)–OSc(OH)₂(H₂O), attacked in water by H₃O⁺ (hydrolysis), with 3 further water molecules", "context": "The cluster is a free molecule that stands for one site of Sc₂O₃, with no lattice to hold it. A metal starts with at most four neighbours here, fewer than it has in many solids, and so may react far more easily than its film. Its levels include its uptake of water, which is taken to be fast, so they aren't like for like with a nonmetal's. It can take up only the case's own few waters, which it shares with any second metal, so it may still have too few. The etchant is met in acid baths. Clusters and etchants are crossed systematically, so this needn't be a workable etch, and one step's rate isn't a film's etch rate.", "cluster_smiles": "[OH][Sc]([OH])(<-[OH2])[O:2][Sc:1](<-[OH2])([Cl])[Cl]", "etchant_smiles": "[OH3+:3]", "numbered_atoms": "1 is the centre, 2 leaves it, and 3 or an atom like it attacks. Protons on N, O, S and halogens are free to move, so the names are of the starting forms.", "total_charge": 1, "method": {"search": "A learned potential (OrbMol-v2), with a correction for the solvent that we fitted to DFT, searched at random for the complexes, intermediates and saddles, with protons passing directly or by way of the other molecules. It kept only paths on which the named etchant breaks the named bond, though a water may bind the centre too, and which leave the cluster's other bonds whole. So an attack by another of the molecules, on another bond or on a capping group may be faster. It also left out structures with a further bridge to a metal, which can be much lower. Most of that search ran on a quicker network that we taught to copy the potential, which then refined the lowest. A second search tried more of the waters on each metal, and other ways of sharing them and their protons, at the minima and saddles of the likelier paths, and a third did so again at those that then seemed to decide the barrier. DFT converged those that seemed clearly lower, and ωB97M-V chose among them. B3LYP-D4 binds each of a metal's ligands about 10 kJ/mol more weakly than ωB97M-V. That, and its liking for H₃O⁺, were then allowed for in choosing those forms, the paths and the side wells. All structures are closed shells, so no path by way of radicals, or of the solid's own electrons and holes, was searched.", "structures_and_vibrations": "B3LYP-D4 in PySCF, in a C-PCM continuum of water with SMD's radii (but at least 2 Å for metals), then converged the lowest candidates, followed each saddle downhill to both its ends by relaxations in short steps, and gave the vibrations, by differences of its forces. Its basis is def2-SVP on H to F, and def2-TZVP on heavier atoms without the main groups' f functions, with diffuse functions on N, chalcogens and halogens. Every structure, vibration and energy here is from DFT or beyond. ", "energies": "Final energies are single points by PySCF, in the def2-TZVPD basis with density fitting, in SMD's continuum of water at 25 °C, with SMD18's radii for Br and I and at least 2 Å for each metal. Elements past Kr have def2's scalar-relativistic core potentials, and there is no other relativity, no spin–orbit coupling and no counterpoise correction. The second continuum is C-PCM, with 1.2 times the van der Waals radii (1.32 Å for H, and at least 2.4 Å for metals) and no surface tensions. The values in a vacuum are on the same structures. There most ions with two or more negative charges don't bind their last electrons, which only the basis holds in. CCSD(T) is a composite estimate of its basis limit in a vacuum, with ωB97M-V's solvation energy added: Hartree–Fock in quadruple zeta, MP2's correlation extrapolated from triple and quadruple zeta (both by PySCF), and Psi4's DLPNO-CCSD(T) less its local MP2 in triple zeta, with its normal cut-offs, but for a tight one on pairs and looser ones on triples. The bases are jun-cc-pV(n+d)Z for H, B to F and Al to Cl, cc-pwCVnZ for the d block, and aug-cc-pwCVnZ less its highest diffuse shell for the heavier p block, with core potentials from Cu on. The d block's outer cores and the heavier p block's d shells are correlated, and other cores are frozen. On 14 small reactions of ours, the local approximation was 0.014 eV (0.6% of their mean size) from canonical CCSD(T) on average, and at most 0.04 eV (3%), and bound every complex a little too weakly.", "charges_and_bond_orders": "Charges, Wiberg's bond orders (both in intrinsic atomic orbitals) and frontier levels are ωB97M-V's in SMD. Atoms are numbered by their lines in that point's own structure, and angles are in degrees.", "free_energies": "A free energy adds to each method's energy the zero-point and thermal terms of a rigid rotor and harmonic oscillator, with Grimme's free-rotor entropy for soft modes, at 1 mol/L. Each state is the lowest arrangement that was found for it, with no symmetry number or entropy of conformers, so values are for one bond. Changes of conformer and of hydrogen bonds, the moves of protons away from an intermediate's centre or within the reactants' and products' complexes, and a metal's uptake of water are all taken to be fast.", "barriers_and_rates": "The barrier is the largest rise in free energy along the path, from the separate reactants, their complex, or any intermediate that is reached before that rise's top. B3LYP-D4, with estimated thermal terms, judges which minima off the path are so reached. But where such a minimum seemed deep enough to raise the barrier, and its way in lay within about 30 kJ/mol of that top, ωB97M-V at 25 °C settles it for all methods. Every method's barrier is along the path that is lowest by ωB97M-V, which needn't be its own lowest. Rates are Eyring's, with no tunnelling or recrossing. The continuum is that of pure water at 25 °C at every temperature, which is a rough stand-in for a hot or concentrated bath, and its own entropy is counted in the energy. Bringing molecules together costs a gas's entropy here, so a barrier from the separate reactants probably grows too fast with temperature, by roughly 15 kJ/mol in 100 K, and these rates give no reliable activation energy."}, "known_errors": "These calculations missed their check against measurements, in every method. On 31 measured rates of molecules in water, ωB97M-V's barriers are 13 kJ/mol (17%) off on average, which is over a hundredfold in rate. It orders 49 of 53 clearly different pairs of molecules' rates rightly, but its differences are about as far off as the measured ones are large. Against 19 etch rates of Si, Ge and their compounds, each taken as one site's barrier, it's 27 kJ/mol (30%) off, and orders only 16 of 21 clear pairs rightly, so it doesn't predict selectivities. Its 22 activation energies are 30 kJ/mol (51%) too low on average. No molecule tested an oxidation, fluoride's attack on Si, or any bond of Si or Ge but Si–O, and nothing tested HfO₂, ZrO₂, a low-k film or any III–V compound but AlN. For metals, ωB97M-V's barriers are 15 kJ/mol (29%) too low on average for eight exchanges on dissolved Al and Ga. Against nine etch rates of metals' oxides they are 44 (54%) too low, and order only 8 of 14 clear pairs rightly. Water's own path also runs in such a bath, so a barrier above water's doesn't mean that this etchant slows the step. In our own tests, three new searches in place of the one, with an earlier and less thorough way of following them up, moved 102 barriers by 4 kJ/mol (6%) on average, 13 of them by over 10, and by at most 26. Converging and vibrating the structures again in a triple-zeta basis on every atom moved 21 smaller cases' barriers by 1.2 kJ/mol (1.4%) on average, and by at most 4. The forces leave out the grid's response. Adding it, on a finer grid, moved 34 structures' free energies by 0.3 kJ/mol on average (0.4% of a typical barrier), and by at most 3.", "separate_reactants": {"about": "The zero of every level is the cluster alone at 1 mol/L, and the etchant together with its waters at 1 mol/L, each in the continuum. The cluster's form has OH(Sc) and OH(Sc)(Sc) in place of the named form's O(Sc)(Sc) and OH₂(Sc), since none was found that is clearly lower by ωB97M-V. Its metal has taken up no more water there, so the other levels include any that it then binds.", "cluster": {"centre": "Sc6", "centre's_charge": 1.25, "centre's_neighbours": [{"atoms": "Sc6–O5", "group": "OH(Sc), which leaves", "length_ang": 2.02, "bond_order": 0.55, "charge": -0.83, "hydrogen_bonds_accepted": 0}, {"atoms": "Sc6–O7", "group": "OH", "length_ang": 1.941, "bond_order": 0.75, "charge": -0.84, "hydrogen_bonds_accepted": 1, "angle_from_the_leaving_atom": 102}, {"atoms": "Sc6–Cl8", "group": "Cl", "length_ang": 2.382, "bond_order": 0.82, "charge": -0.51, "hydrogen_bonds_accepted": 0, "angle_from_the_leaving_atom": 112}, {"atoms": "Sc6–Cl9", "group": "Cl", "length_ang": 2.386, "bond_order": 0.81, "charge": -0.51, "hydrogen_bonds_accepted": 0, "angle_from_the_leaving_atom": 110}], "highest_filled_eV": -10.514, "lowest_empty_eV": 0.409}, "etchant_with_its_waters": {"molecules": "H₃O⁺ + 3 H₂O", "highest_filled_eV": -12.24, "imaginary_modes_counted_as_real_per_cm": ["30i"]}}, "mechanism": "hydrolysis, in which the metal's uptake of water isn't counted as a step of its own", "lowest_path_found": [{"point": "the reactants' complex", "molecules": "Sc₂H₁₅O₉Cl₂⁺", "free_energy_at_25_C_kJ_per_mol": {"ωB97M-V": -145.9, "PBE0-D3(BJ)": -115.4, "r²SCAN-D4": -129.5, "LC-ωPBE-D3(BJ)": -133.5, "ωB97M-V in C-PCM": -185.7}, "energy_without_thermal_terms_by_ωB97M-V_kJ_per_mol": -220.2, "centre": "Sc6", "centre's_charge": 1.18, "centre's_neighbours": [{"atoms": "Sc6–O5", "group": "OH(Sc), which leaves", "length_ang": 2.081, "bond_order": 0.47, "charge": -0.81, "hydrogen_bonds_accepted": 0}, {"atoms": "Sc6–Cl8", "group": "Cl", "length_ang": 2.47, "bond_order": 0.7, "charge": -0.57, "hydrogen_bonds_accepted": 0, "angle_from_the_leaving_atom": 169}, {"atoms": "Sc6–Cl9", "group": "Cl", "length_ang": 2.447, "bond_order": 0.73, "charge": -0.55, "hydrogen_bonds_accepted": 0, "angle_from_the_leaving_atom": 93}, {"atoms": "Sc6–O10", "group": "OH₂", "length_ang": 2.215, "bond_order": 0.33, "charge": -0.69, "hydrogen_bonds_accepted": 0, "angle_from_the_leaving_atom": 91}, {"atoms": "Sc6–O12", "group": "OH₂", "length_ang": 2.137, "bond_order": 0.41, "charge": -0.72, "hydrogen_bonds_accepted": 0, "angle_from_the_leaving_atom": 86}, {"atoms": "Sc6–O13", "group": "OH₂", "length_ang": 2.18, "bond_order": 0.34, "charge": -0.74, "hydrogen_bonds_accepted": 0, "angle_from_the_leaving_atom": 83}]}, {"point": "saddle 1", "what": "Between the two ends of its descents, Sc6–O5 breaks.", "unstable_mode_per_cm": "80i", "that_mode_mostly_changes": ["O5–Sc6"], "free_energy_at_25_C_kJ_per_mol": {"ωB97M-V": -86.6, "PBE0-D3(BJ)": -66.0, "r²SCAN-D4": -79.9, "LC-ωPBE-D3(BJ)": -77.2, "ωB97M-V in C-PCM": -119.5}, "energy_without_thermal_terms_by_ωB97M-V_kJ_per_mol": -166.0, "centre": "Sc6", "centre's_charge": 1.2, "centre's_neighbours": [{"atoms": "Sc6–O5", "group": "OH(Sc), which leaves", "length_ang": 3.109, "bond_order": 0.06, "charge": -0.83, "hydrogen_bonds_accepted": 1}, {"atoms": "Sc6–Cl8", "group": "Cl", "length_ang": 2.394, "bond_order": 0.83, "charge": -0.5, "hydrogen_bonds_accepted": 0, "angle_from_the_leaving_atom": 167}, {"atoms": "Sc6–Cl9", "group": "Cl", "length_ang": 2.444, "bond_order": 0.73, "charge": -0.55, "hydrogen_bonds_accepted": 0, "angle_from_the_leaving_atom": 82}, {"atoms": "Sc6–O10", "group": "OH₂", "length_ang": 2.181, "bond_order": 0.33, "charge": -0.75, "hydrogen_bonds_accepted": 0, "angle_from_the_leaving_atom": 54}, {"atoms": "Sc6–O11", "group": "OH", "length_ang": 1.983, "bond_order": 0.67, "charge": -0.86, "hydrogen_bonds_accepted": 1, "angle_from_the_leaving_atom": 84}, {"atoms": "Sc6–O12", "group": "OH₂", "length_ang": 2.177, "bond_order": 0.34, "charge": -0.74, "hydrogen_bonds_accepted": 0, "angle_from_the_leaving_atom": 84}]}, {"point": "the products' complex", "molecules": "ScH₈O₄Cl₂⁺ + ScH₇O₅", "free_energy_at_25_C_kJ_per_mol": {"ωB97M-V": -102.8, "PBE0-D3(BJ)": -83.5, "r²SCAN-D4": -95.4, "LC-ωPBE-D3(BJ)": -94.9, "ωB97M-V in C-PCM": -135.0}, "energy_without_thermal_terms_by_ωB97M-V_kJ_per_mol": -169.2, "centre": "Sc6", "centre's_charge": 1.19, "centre's_neighbours": [{"atoms": "Sc6–O5", "group": "OH(Sc), which leaves", "length_ang": 4.18, "bond_order": 0, "charge": -0.87, "hydrogen_bonds_accepted": 1}, {"atoms": "Sc6–Cl8", "group": "Cl", "length_ang": 2.438, "bond_order": 0.75, "charge": -0.54, "hydrogen_bonds_accepted": 0}, {"atoms": "Sc6–Cl9", "group": "Cl", "length_ang": 2.454, "bond_order": 0.72, "charge": -0.56, "hydrogen_bonds_accepted": 0}, {"atoms": "Sc6–O10", "group": "OH₂", "length_ang": 2.147, "bond_order": 0.37, "charge": -0.73, "hydrogen_bonds_accepted": 0}, {"atoms": "Sc6–O11", "group": "OH₂", "length_ang": 2.149, "bond_order": 0.38, "charge": -0.72, "hydrogen_bonds_accepted": 0}, {"atoms": "Sc6–O12", "group": "OH₂", "length_ang": 2.11, "bond_order": 0.44, "charge": -0.72, "hydrogen_bonds_accepted": 0}, {"atoms": "Sc6–O13", "group": "OH₂", "length_ang": 2.213, "bond_order": 0.32, "charge": -0.7, "hydrogen_bonds_accepted": 0}], "imaginary_modes_counted_as_real_per_cm": ["12i"]}], "barrier": {"at_25_C_kJ_per_mol": {"ωB97M-V": 59.2, "PBE0-D3(BJ)": 49.3, "r²SCAN-D4": 49.6, "LC-ωPBE-D3(BJ)": 56.3, "ωB97M-V in C-PCM": 66.3}, "range_over_the_methods_kJ_per_mol": 17.0, "that_range_as_percent_of_ωB97M-V's_barrier": 29, "by_ωB97M-V_it_runs": "from the reactants' complex to saddle 1", "its_parts_by_ωB97M-V_kJ_per_mol": {"energy_in_a_vacuum": 115.6, "the_continuum": -61.5, "zero_point_energy": 0.6, "thermal_enthalpy": -4.5, "minus_T_times_entropy": 9.0}, "the_same_rise_by_the_structures'_B3LYP-D4_kJ_per_mol": 49.9}, "rates": [{"celsius": 25, "barrier_by_ωB97M-V_kJ_per_mol": 59.2, "log10_of_the_rate_per_second_with_1_mol_per_L_of_etchant": {"ωB97M-V": 2.4, "PBE0-D3(BJ)": 4.2, "r²SCAN-D4": 4.1, "LC-ωPBE-D3(BJ)": 2.9, "ωB97M-V in C-PCM": 1.2}}, {"celsius": 80, "barrier_by_ωB97M-V_kJ_per_mol": 60.8, "log10_of_the_rate_per_second_with_1_mol_per_L_of_etchant": {"ωB97M-V": 3.9, "PBE0-D3(BJ)": 5.3, "r²SCAN-D4": 5.3, "LC-ωPBE-D3(BJ)": 4.3, "ωB97M-V in C-PCM": 2.8}}, {"celsius": 160, "barrier_by_ωB97M-V_kJ_per_mol": 63.2, "log10_of_the_rate_per_second_with_1_mol_per_L_of_etchant": {"ωB97M-V": 5.3, "PBE0-D3(BJ)": 6.5, "r²SCAN-D4": 6.5, "LC-ωPBE-D3(BJ)": 5.7, "ωB97M-V in C-PCM": 4.5}}], "net_reaction": {"about": "That bond's reaction with the neutral reagent, between separate molecules in the continuum with no explicit water, each at 1 mol/L but for water, which is pure. The form of [OH][Sc]([OH])(<-[OH2])[O][Sc](<-[OH2])([Cl])[Cl] that is used has OH(Sc) and OH(Sc)(Sc) in place of the named form's O(Sc)(Sc) and OH₂(Sc), since none was found that is clearly lower by ωB97M-V. Against eight measured equilibria, ωB97M-V's net reactions are 28 kJ/mol (109%) too favourable for the four in which HF replaces a borate's OH, and 6 (47%) off on average for the rest.", "smiles": "O + [OH][Sc]([OH])(<-[OH2])[O][Sc](<-[OH2])([Cl])[Cl] >> [OH][Sc](<-[OH2])([Cl])[Cl] + [OH][Sc]([OH])([OH])<-[OH2]", "free_energy_at_25_C_kJ_per_mol": {"ωB97M-V": 34.6, "PBE0-D3(BJ)": 41.3, "r²SCAN-D4": 37.8, "LC-ωPBE-D3(BJ)": 38.9, "CCSD(T)": 37.1, "ωB97M-V in C-PCM": 33.8}, "energy_without_thermal_terms_by_ωB97M-V_kJ_per_mol": 70.3}, "starts_in_the_search": 11898, "series": ["MCl₂(H₂O)–OM(OH)₂(H₂O), in which what changes is the element M", "ScCl₂(H₂O)–OSc(OH)₂(H₂O) with each etchant"], "structures_ang": {"the separate cluster": ["O -2.314 0.552 -1.562", "Sc -1.443 -0.101 0.030", "O -0.440 1.505 1.011", "O -2.602 -1.043 1.239", "O 0.221 -1.228 -0.477", "Sc 2.144 -0.609 -0.476", "O 2.006 1.182 0.260", "Cl 3.075 -0.591 -2.668", "Cl 3.469 -2.011 0.927", "H -3.258 0.602 -1.764", "H 0.554 1.505 0.791", "H 0.056 -2.152 -0.730", "H -3.563 -1.149 1.247", "H -0.527 1.613 1.972", "H 2.623 1.925 0.199"], "the reactants' complex": ["O -0.242 1.181 3.368", "Sc 0.081 0.396 1.311", "O -1.654 -0.620 1.441", "O -0.602 1.979 0.295", "O 0.737 -0.536 -0.427", "Sc -0.294 -0.983 -2.178", "O 1.228 -1.214 2.413", "Cl -1.820 -1.166 -4.111", "Cl 0.746 -3.190 -2.364", "O 1.385 -0.230 -3.411", "O 2.057 1.437 1.601", "O -1.924 -1.534 -0.912", "O -0.814 1.133 -2.114", "H 0.262 1.943 3.696", "H -1.891 -1.197 0.068", "H -1.319 2.547 0.613", "H 1.071 -1.341 3.362", "H 1.637 -0.894 -0.400", "H 1.243 -2.104 2.024", "H -1.775 -1.311 2.108", "H 1.305 0.654 -3.805", "H 1.818 -0.788 -4.077", "H 2.302 2.144 0.983", "H 2.862 0.914 1.746", "H -2.841 -1.485 -1.219", "H -1.144 1.278 3.714", "H -1.628 1.433 -2.546", "H -0.786 1.552 -1.178"], "saddle 1": ["O -1.119 -2.838 0.299", "Sc -0.277 -0.979 -0.651", "O -1.855 -0.009 0.437", "O 0.972 -2.485 -1.693", "O 1.077 -0.689 0.772", "Sc 0.874 2.238 1.801", "O 0.273 0.580 -1.751", "Cl 1.188 4.550 2.337", "Cl 1.639 1.197 3.877", "O 2.594 1.337 0.806", "O -1.034 1.772 2.075", "O 0.359 2.670 -0.270", "O -1.815 -1.504 -2.188", "H -1.587 -2.756 1.146", "H -2.638 0.312 -0.036", "H 0.774 -2.713 -2.617", "H 1.168 -1.230 1.569", "H 2.816 1.673 -0.077", "H 0.045 0.743 -2.677", "H -0.457 3.177 -0.404", "H -2.213 -2.389 -2.230", "H 2.177 0.414 0.678", "H -1.574 0.722 1.103", "H -1.345 1.566 2.969", "H 0.315 1.870 -0.911", "H -0.564 -3.631 0.373", "H -1.731 -1.196 -3.104", "H 1.938 -2.404 -1.635"], "the products' complex": ["O -1.140 -3.232 -2.168", "Sc -0.129 -1.795 -0.857", "O -1.456 -0.429 -1.464", "O -0.595 -1.753 1.084", "O 1.479 -0.661 -1.119", "Sc -0.154 2.322 1.311", "O 1.179 -3.599 -0.665", "Cl -2.066 3.692 1.951", "Cl 1.160 2.695 3.350", "O -0.903 1.916 -0.660", "O 1.549 1.194 0.642", "O -1.113 0.556 1.952", "O 0.732 4.079 0.299", "H -0.786 -4.086 -2.463", "H -2.408 -0.574 -1.555", "H -0.081 -2.269 1.723", "H 1.930 -3.563 -0.051", "H 2.365 -1.015 -1.286", "H 0.811 -4.494 -0.590", "H -0.897 -0.408 1.616", "H -1.150 0.971 -0.997", "H -0.542 2.409 -1.412", "H 1.544 0.459 -0.076", "H 2.252 0.980 1.274", "H -2.016 0.554 2.302", "H -1.814 -2.964 -2.814", "H 1.670 4.035 0.047", "H 0.582 4.980 0.628"]}, "run_times": ["search by a learned potential (OrbMol-v2) plus a model of solvation (28 atoms): 681 s on 32 vCPUs (AMD EPYC).", "convergence of saddles, with the descents to their ends, by B3LYP-D4 in C-PCM water, in PySCF, 2 runs (28 atoms): 959 to 1,358 s each on 16 vCPUs (AMD EPYC).", "relaxation of the lowest candidates by B3LYP-D4 in C-PCM water, in PySCF, 3 runs (28 atoms): 388 to 823 s each on 16 vCPUs (AMD EPYC, Intel Xeon).", "search by a learned potential (OrbMol-v2) plus a model of solvation, 7 runs (13 to 28 atoms): 83 to 859 s each on 16 vCPUs (AMD EPYC, Intel Xeon).", "vibrations by B3LYP-D4 in C-PCM water, in PySCF, 3 runs (28 atoms): 879 to 1,232 s each on 32 vCPUs (AMD EPYC, Intel Xeon).", "def2-TZVPD single points in PySCF, in four functionals in SMD water, and in ωB97M-V also in C-PCM and a vacuum, 4 runs (28 atoms): 1,015 to 1,231 s each on 8 vCPUs (AMD EPYC, Intel Xeon).", "relaxation of the lowest candidates by B3LYP-D4 in C-PCM water, in PySCF, 2 runs (15 atoms): 327 to 522 s each on 8 vCPUs (AMD EPYC, Intel Xeon).", "vibrations by B3LYP-D4 in C-PCM water, in PySCF, 2 runs (15 atoms): 356 to 399 s each on 16 vCPUs (Intel Xeon).", "def2-TZVPD single points in PySCF, in four functionals in SMD water, and in ωB97M-V also in C-PCM and a vacuum, 6 runs (3 to 15 atoms): 18 to 626 s each on 4 vCPUs (AMD EPYC, Intel Xeon).", "relaxation of the lowest candidates by B3LYP-D4 in C-PCM water, in PySCF, 4 runs (3 to 13 atoms): 17 to 205 s each on 4 vCPUs (AMD EPYC, Intel Xeon).", "vibrations by B3LYP-D4 in C-PCM water, in PySCF, 4 runs (3 to 13 atoms): 7 to 165 s each on 4 vCPUs (AMD EPYC, Intel Xeon).", "search by a learned potential (OrbMol-v2) plus a model of solvation, 3 runs (3 to 10 atoms): 10 to 258 s each on 4 vCPUs (AMD EPYC)."]}